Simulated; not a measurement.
{"property": "hyperfine couplings of a paramagnetic defect, as ESR and ENDOR would see them", "host": "α-quartz SiO₂", "formula": "SiO2", "defect": "Al on a site of Si next to C on a site of Si", "symbol": "Al_Si–C_Si", "charge": 0, "spin_S": "1/2", "method": "Every coupling is calculated by DFT, and not measured, in the plane-wave PAW program VASP 6.6.1 (a patched build), with the tensors as in Szász, Hornos, Marsman and Gali (Phys. Rev. B 88, 075202). Each is under its method's name: the screened hybrid HSE06; DD-PBE0, an unscreened hybrid with a share of 1/ε∞ = 0.417 of exact exchange (with ε∞ from r²SCAN in our DFT code); the meta-GGA r²SCAN; or the GGA PBEsol. With less exact exchange a trapped carrier tends to spread further. The cell has 144 sites, on r²SCAN's lattice from our DFT code, with the Γ point alone, a cutoff of 400 eV and the PAW files Al_GW, C, O and Si_GW. The starting structure and the spin came from an earlier search over sites, shapes and spins, in r²SCAN and HSE06 in our DFT code. HSE06 relaxed it at that spin, aiming at forces under 0.05 eV/Å. Each method was then made self-consistent at that one structure and spin, from HSE06's orbitals. The contact term includes VASP's perturbative term for the core's polarisation at C and O, which VASP finds with a GGA's potential in every method. It leaves out the frozen core's polarisation at Al and Si. The calculation is scalar-relativistic, with no spin–orbit coupling, and so has no g shift and no orbital term. It has no vibrations either. Nuclear spins, moments and abundances are from EasySpin's table, after Stone (IAEA INDC(NDS)-0658 and 0650).", "lab_check": "For nuclei other than transition-metal guests' own, the method passed its check against 73 measured couplings of 45 centres: HSE06's median error in a coupling's size was 7%, with 65 within 30%. DD-PBE0's was 7%, r²SCAN's 10% and PBEsol's 19%. HSE06's median error in 16 measured quadrupole couplings' sizes was 8%, and 58 of 71 centres had the point group of their source's model. Signs weren't checked, and many of the measured values were read from abstracts or from others' tables. Another 8 measured centres have no finished calculation.", "known_error": "In tests in HSE06 on a few centres, the largest coupling of the atom with the most spin changed by up to 7% in a cell twice as large (5 centres, in SiC, AlN, Si₃N₄ and HfO₂), by up to 3% with a higher cutoff and finer grids (9 centres), and by under 1% when relaxed further (10). In the first two of those tests, weaker couplings changed by up to 11% and 6%. All of those were at the Γ point. For five more centres in smaller cells of InGaZnO₄, In₂O₃ and ZnO, three of them at a mean-value point, the higher cutoff and finer grids changed none by over 4%. In narrower gaps the spin reaches further, and the errors are larger: for Se⁺ in Si, in PBEsol, 512 sites on a mesh changed the nearest Si's coupling by about 20%, and a weaker one by over a factor of two. Each PAW file was tested on a few small radicals or free ions, against all-electron X2C in PySCF in the same functional, with the coupling's operator by our own code. Each isotope below has VASP's error in a for the worst test with s-like spin, and for the worst with pure p or d spin, whose a comes from polarisation alone, where there was such a test. Those errors are percentages of the all-electron HSE06 value, and a positive one lies on the side away from zero. With p or d spin, much of r²SCAN's and PBEsol's difference from HSE06 in a is this error in the core's treatment, so b and the atoms' spins compare the functionals more fairly. The field gradients weren't tested in that way. Quadrupole couplings of B, Zn, Ga, Ge and In may be somewhat off. Searching 61 defects again, with three times the random moves, found a lower state at 7 of their 183 stable charges (4%).", "definitions": "Couplings are for H = S·A·I, with the state's whole spin S, and include the sign of the isotope's magnetic moment. The isotropic part a is the contact term. The axial part b is half of the dipolar principal value of largest size, so an axial tensor has a + 2b along its axis and a − b across it. At g = 2, 28.0 MHz splits a line by 1 mT. Vzz is the electric field gradient's principal value of largest size, and η is |Vxx − Vyy|/|Vzz|. In the methods other than HSE06, b and Vzz are from the principal values whose axes lie nearest to HSE06's. An atom's spin is the net spin, in electrons, of all the space that is nearer to it than to any other atom, so a vacancy's is shared among its neighbours. The parts by angular momentum are those within its PAW sphere, which misses much of a diffuse orbital and can take in some of a neighbour's. Places are in Å from the defect's middle. They and the axes are in the Cartesian frame of the primitive cell below. A small v is a vacancy.", "notes": ["The quadrupole coupling of Al may be somewhat too small, through its PAW file."], "structure_in_HSE06": {"in_words": "One Al lies on a 4-fold site of Si, with 4 O at 1.70 to 1.84 Å. One C lies 0.76 Å from a 4-fold site of Si, with 3 O at 1.24 to 1.30 Å. Those two atoms are 3.01 Å apart.", "atoms_as_element_x_y_z_spin": ["Al 0.50 -1.21 0.73 0.00", "C -0.50 1.21 -0.73 0.00", "O -0.16 0.39 0.12 0.01", "O 0.13 1.34 -1.86 0.00", "O -1.50 2.03 -0.53 0.00", "O -0.57 -1.72 1.96 0.00", "O 2.05 -0.95 1.40 0.00", "O 0.53 -2.31 -0.58 0.00", "O -2.05 -0.50 -1.74 0.93"]}, "spin_on_all_atoms_by_element": {"HSE06": {"Al": 0.0, "C": 0.0, "O": 1.0, "Si": 0.0}, "DD-PBE0": {"Al": 0.0, "C": 0.0, "O": 1.0, "Si": 0.0}, "r²SCAN": {"Al": 0.0, "C": 0.0, "O": 1.01, "Si": -0.01}, "PBEsol": {"Al": 0.0, "C": 0.0, "O": 1.01, "Si": -0.01}}, "isotopes": {"¹³C": {"I": "1/2", "γ/2π_MHz/T": 10.708, "natural_abundance_percent": 1.07, "tests_on_radicals": {"with s-like spin": {"all_electron_a_in_HSE06_MHz": 288, "VASP's_error_percent": {"HSE06": 1, "r²SCAN": 9, "PBEsol": 5}}, "with pure p spin": {"all_electron_a_in_HSE06_MHz": 83.2, "VASP's_error_percent": {"HSE06": 5, "r²SCAN": 40, "PBEsol": 19}}, "VASP's_error_in_b_in_HSE06_percent": 3}}, "²⁷Al": {"I": "5/2", "γ/2π_MHz/T": 11.103, "Q_barn": 0.1466, "natural_abundance_percent": 100.0, "tests_on_radicals": {"with s-like spin": {"all_electron_a_in_HSE06_MHz": 640, "VASP's_error_percent": {"HSE06": -1, "r²SCAN": -5, "PBEsol": 0}}, "with pure p spin": {"all_electron_a_in_HSE06_MHz": -118, "VASP's_error_percent": {"HSE06": 4, "r²SCAN": 11, "PBEsol": -4}}, "VASP's_error_in_b_in_HSE06_percent": 0}}, "¹⁷O": {"I": "5/2", "γ/2π_MHz/T": -5.774, "Q_barn": -0.0256, "natural_abundance_percent": 0.038, "tests_on_radicals": {"with s-like spin": {"all_electron_a_in_HSE06_MHz": -275, "VASP's_error_percent": {"HSE06": 3, "r²SCAN": 15, "PBEsol": 6}}, "with pure p spin": {"all_electron_a_in_HSE06_MHz": -58.8, "VASP's_error_percent": {"HSE06": 5, "r²SCAN": 69, "PBEsol": 19}}, "VASP's_error_in_b_in_HSE06_percent": 2}}, "²⁹Si": {"I": "1/2", "γ/2π_MHz/T": -8.465, "natural_abundance_percent": 4.6832, "tests_on_radicals": {"with s-like spin": {"all_electron_a_in_HSE06_MHz": -416, "VASP's_error_percent": {"HSE06": 1, "r²SCAN": -5, "PBEsol": 2}}, "with pure p spin": {"all_electron_a_in_HSE06_MHz": -145, "VASP's_error_percent": {"HSE06": 3, "r²SCAN": -15, "PBEsol": 8}}, "VASP's_error_in_b_in_HSE06_percent": -1}}}, "about_the_shells": "No symmetry was imposed on the runs. The approximate point group has those of the crystal's operations that keep the nearby atoms within 0.07 Å (0.2 Å in a flexible network, if its bonds match), and the main spins and their couplings within 15%, in HSE06 or on a mesh if one was run. Spins and tensors are averaged over it, since the supercell and its k-point often have less symmetry than the defect. Where they split like nuclei by more than that, the group found is too low. A shell is the nuclei of one element that lie about as far from the defect's middle and whose principal values match within about 5% of the largest, by symmetry or by chance. Its values are their mean, and its place, neighbours and axis are those of one of them. Only the defect's own atoms, those with the most spin and the most strongly coupled are given, and none that lies nearly as close to the defect's image in the next cell. The values are for one frozen structure, whose spin can be gathered on fewer atoms than ESR finds. A real centre that hops or tunnels between like distortions shows their average, and one on another of the host's sites may differ.", "approximate_point_group": "C1", "shells": [{"nucleus": "¹³C", "count": 1, "role": "the defect's own", "place_Å": "-0.50 1.21 -0.73", "from_the_nearest_atom_with_the_most_spin_Å": 2.52, "neighbours": "3 O at 1.24 to 1.30 Å", "spin_on_each_atom": {"HSE06": -0.002, "DD-PBE0": -0.002, "r²SCAN": -0.001, "PBEsol": -0.001}, "isotropic_a_MHz": {"HSE06": -0.08, "DD-PBE0": -0.07, "r²SCAN": -0.14, "PBEsol": -0.18}, "core's_part_of_a_in_HSE06_MHz": 0.06, "axial_b_MHz": {"HSE06": 0.97, "DD-PBE0": 0.99, "r²SCAN": 0.95, "PBEsol": 0.87}, "principal_values_in_HSE06_MHz": [1.85, -1.18, -0.9], "axis_of_b_in_HSE06": "0.59 0.71 0.38"}, {"nucleus": "²⁷Al", "count": 1, "role": "the defect's own", "place_Å": "0.50 -1.21 0.73", "from_the_nearest_atom_with_the_most_spin_Å": 3.62, "neighbours": "4 O at 1.70 to 1.84 Å", "spin_on_each_atom": {"HSE06": 0.0, "DD-PBE0": 0.0, "r²SCAN": 0.0, "PBEsol": 0.0}, "isotropic_a_MHz": {"HSE06": -0.22, "DD-PBE0": -0.18, "r²SCAN": -0.34, "PBEsol": -0.47}, "axial_b_MHz": {"HSE06": 0.44, "DD-PBE0": 0.45, "r²SCAN": 0.43, "PBEsol": 0.4}, "principal_values_in_HSE06_MHz": [-0.69, 0.67, -0.64], "axis_of_b_in_HSE06": "0.71 -0.18 0.68", "quadrupole_coupling_eQVzz/h_MHz": {"HSE06": 13.2, "DD-PBE0": 13.3, "r²SCAN": 12.7, "PBEsol": 12.7}, "η_in_HSE06": 0.1}, {"nucleus": "¹⁷O", "count": 1, "role": "the one with the most spin in HSE06", "place_Å": "-2.05 -0.50 -1.74", "neighbours": "1 Si at 1.66 Å", "spin_on_each_atom": {"HSE06": 0.929, "DD-PBE0": 0.952, "r²SCAN": 0.901, "PBEsol": 0.824}, "spin_in_its_sphere_in_HSE06": {"s": 0.012, "p": 0.721}, "isotropic_a_MHz": {"HSE06": -39.0, "DD-PBE0": -49.3, "r²SCAN": -93.0}, "core's_part_of_a_in_HSE06_MHz": 113, "axial_b_MHz": {"HSE06": -135, "DD-PBE0": -137, "r²SCAN": -132, "PBEsol": -119}, "principal_values_in_HSE06_MHz": [-309, 96.8, 95.2], "axis_of_b_in_HSE06": "0.52 -0.56 0.64", "quadrupole_coupling_eQVzz/h_MHz": {"HSE06": -15.7, "DD-PBE0": -16.0, "r²SCAN": -15.3, "PBEsol": -13.6}, "η_in_HSE06": 0.46}, {"nucleus": "²⁹Si", "count": 1, "place_Å": "-1.98 -1.68 -2.90", "from_the_nearest_atom_with_the_most_spin_Å": 1.66, "neighbours": "4 O at 1.60 to 1.66 Å", "spin_on_each_atom": {"HSE06": -0.003, "DD-PBE0": -0.002, "r²SCAN": -0.007, "PBEsol": -0.006}, "spin_in_its_sphere_in_HSE06": {"s": -0.004, "p": -0.009, "d": 0.003}, "isotropic_a_MHz": {"HSE06": 37.8, "DD-PBE0": 39.4, "r²SCAN": 40.0, "PBEsol": 38.6}, "axial_b_MHz": {"HSE06": -0.78, "DD-PBE0": -0.63, "r²SCAN": -0.61, "PBEsol": -0.73}, "principal_values_in_HSE06_MHz": [39.1, 38.1, 36.2], "axis_of_b_in_HSE06": "-0.09 0.71 0.70"}, {"nucleus": "¹⁷O", "count": 1, "place_Å": "-2.98 -1.09 -4.02", "from_the_nearest_atom_with_the_most_spin_Å": 2.53, "neighbours": "2 Si at 1.61 to 1.62 Å", "spin_on_each_atom": {"HSE06": 0.041, "DD-PBE0": 0.03, "r²SCAN": 0.056, "PBEsol": 0.084}, "spin_in_its_sphere_in_HSE06": {"s": 0.002, "p": 0.037}, "isotropic_a_MHz": {"HSE06": -14.8, "DD-PBE0": -15.2, "r²SCAN": -18.0, "PBEsol": -12.1}, "core's_part_of_a_in_HSE06_MHz": 6.12, "axial_b_MHz": {"HSE06": -7.96, "DD-PBE0": -6.04, "r²SCAN": -10.5, "PBEsol": -14.4}, "principal_values_in_HSE06_MHz": [-30.7, -6.97, -6.77], "axis_of_b_in_HSE06": "0.06 0.60 0.80", "quadrupole_coupling_eQVzz/h_MHz": {"HSE06": -5.02, "DD-PBE0": -5.2, "r²SCAN": -4.66, "PBEsol": -4.38}, "η_in_HSE06": 0.18}], "agreement_between_methods": {"about": "Each is against HSE06. The overlap is 1 − Σ|s − s′|/Σ(|s| + |s′|) over all atoms, and is 1 where their spins are the same. The counts and the mean are over the shells above that have a principal value of 5 MHz or more in HSE06, and the mean is of the changes' sizes, in the principal value whose axis lies nearest to that of HSE06's largest.", "DD-PBE0": {"overlap_of_the_atoms'_spins": 0.98, "shells_with_the_same_sign_of_a": "3 of 3", "same_strongest_shell": true, "mean_change_in_the_largest_principal_value_percent": 7}, "r²SCAN": {"overlap_of_the_atoms'_spins": 0.97, "shells_with_the_same_sign_of_a": "3 of 3", "same_strongest_shell": true, "mean_change_in_the_largest_principal_value_percent": 16}, "PBEsol": {"overlap_of_the_atoms'_spins": 0.89, "shells_with_the_same_sign_of_a": "3 of 3", "same_strongest_shell": true, "mean_change_in_the_largest_principal_value_percent": 17}}, "host_crystal": {"space_group": "P3_221", "primitive_cell_Å": ["4.9192 0.0000 0.0000", "-2.4596 4.2602 0.0000", "0.0000 0.0000 5.4160"], "supercell_matrix": [[-2, 1, 0], [-2, -3, 0], [2, 1, 2]], "nearest_image_Å": 13}, "run_times": ["a rough start in PBEsol or PBEsol+U, an HSE06 relaxation, and the couplings in HSE06 and then in the three other methods, in VASP (144 atoms): 7,389 s on 16 vCPUs (AMD EPYC)."]}